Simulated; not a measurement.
{"formula": "Rb2UCl5", "space_group": "Pnma", "property": "Bader charges", "method": {"name": "r²SCAN+U (U = 1 eV on uranium), with Bader's analysis of the density", "program": "our DFT code", "known_error": "In our tests on over 100 crystals, our DFT code's and VASP's mean charges of an element differed by 0.01 e in the median, and by about 0.3 e at most, in perchlorates, where our DFT code's match a calculation with all the electrons."}, "notes": ["A Bader charge is not an oxidation state: in a salt it's usually smaller, and in an alloy it also counts how the atoms share the space.", "Our own script averages the atoms' charges, and gives any maximum of the density on a bond between two like atoms of a non-metal or metalloid to those atoms.", "The values leave out spin–orbit coupling.", "The remaining notes are on the crystal's structure and ground state.", "The ground state's moments on uranium are the spins alone, without the orbital moments that spin–orbit coupling brings. The real moments on uranium, and their order, may be quite different, or they may vanish.", "In our tests on UO₂, CeO₂ and CeF₃, the gap in r²SCAN+U was about 1 to 3 eV too narrow (against the measured gaps in Chen and Kaltsoyannis, J. Phys. Chem. C 126, 11426, 2022; Lukens et al., Chemical Science, 2023; and Itoh et al., Journal of Luminescence, 2009).", "With spin–orbit coupling a gap in r²SCAN+U is usually too narrow, so it needn't be nearer the real one than the gap without.", "r²SCAN+U can choose the wrong magnetic order, or give one to a crystal that really has none."], "caution": "The crystal's structure or ground state is in some doubt; see the notes after the results.", "values": {"mean_charges_e": {"Rb": 0.87, "U": 2.15, "Cl": -0.78}, "mean_basin_volumes_Å3": {"Rb": 27.6, "U": 21.7, "Cl": 33.6}}, "structure": {"cell": {"a": 13.232, "b": 9.002, "c": 8.231}, "sites": [["Rb", "8d", 0.1711, 0.0058, 0.0532], ["U", "4c", 0.0039, 0.25, 0.5714], ["Cl", "4c", 0.0089, 0.25, 0.9142], ["Cl", "4c", 0.1781, 0.25, 0.3779], ["Cl", "4c", 0.2991, 0.25, 0.8399], ["Cl", "8d", 0.0763, 0.5419, 0.6614]], "relaxed_in": "r²SCAN+U (U = 1 eV on uranium)", "starting_structure": "a calculated one from the Materials Project"}, "ground_state": {"method": "r²SCAN+U", "program": "our DFT code", "energy_above_hull_meV_per_atom": 0, "magnetic_order": "ferromagnetic", "kind_of_order_is_decided_in_this_method": false}, "notes_on_the_results": {"notes": ["The remaining notes are on the crystal's structure and ground state.", "The magnetic order is undecided, since the lowest states are too close to rank with confidence.", "The ground state's band edges weren't searched for again with spin–orbit coupling, so its gap with that may be too wide."]}, "run_times": {"this_property": ["Our DFT code, r²SCAN+U single point with Bader charges (32 atoms, 36 k-points, spin-polarised): 88 s on 16 vCPUs (AMD EPYC)."]}}